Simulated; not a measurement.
{"formula": "RhAuAl2", "space_group": "Cm", "property": "Mössbauer parameters", "of": {"nucleus": "197Au"}, "method": {"name": "r²SCAN", "program": "dft", "known_error": "Those of linear gold(I) were 11 to 38% too small, and those of square-planar gold(III) up to 1.9 mm/s off, most of all where the measured one is near zero."}, "notes": ["Spin–orbit coupling is left out, which can move the gradients at and beside Au. In our tests it moved some heavy elements' by next to nothing, and Bi's in Bi₂Se₃ by over half.", "The line was fitted to shifts from −1.47 to +2.45 mm/s, so one outside that range may be further off."], "values": {"sites": {"Au": {"isomer_shift_mm_per_s": null, "quadrupole_splitting_mm_per_s": 2.15, "Vzz_1e21_V_per_m2": 19.5, "asymmetry": 0.52, "Vzz_axis": "along b"}}}, "structure": {"cell": {"a": 9.095, "b": 3.163, "c": 4.287, "beta": 106.82}, "sites": [["Rh", "2a", 0, 0, 0], ["Au", "2a", 0.2349, 0, 0.6211], ["Al", "2a", 0.4912, 0, 0.4751], ["Al", "2a", 0.7311, 0, 0.1155]], "relaxed_in": "r²SCAN", "starting_structure": "a calculated one from the Alexandria database"}, "ground_state": {"method": "r²SCAN", "program": "dft", "energy_above_hull_meV_per_atom": 91, "magnetic_order": "none"}, "notes_on_the_results": {"notes": ["The parameters are for atoms at rest. Velocities are for the γ ray of 77.3 keV. The splitting has the sign of eQVzz, for the ground level's tabulated quadrupole moment Q of +547 mb (Stone, IAEA, INDC(NDS)-0833, 2021).", "At Au the isomer shift comes out as +3.42 mm/s.", "By Löwdin's projections in the DFT code, Au's d orbitals hold 9.55 electrons, and dxy + dx²−y² − (dxz + dyz)/2 − dz² is −0.04, with z along the axis of Vzz. These counts move charge from anions to cations, so they compare only between sites with like neighbours, and to about 0.03 electron. A positive imbalance makes Vzz more positive, but uneven p orbitals, which aren't counted, often outweigh it.", "The isomer shift is against a source in Pt, from the density at the nucleus by a straight line that is fitted to the measured shifts of 12 sites. It misses those by nearly a fifth of their range, so the shift isn't given as a value."]}, "run_times": {"this_property": ["r²SCAN single point with electric field gradients (4 atoms, 19,110 k-points): 1.7 min on 16 vCPUs (Intel Xeon).", "r²SCAN single point with electric field gradients on a coarser k-mesh as a check (4 atoms, 7,776 k-points): 1.8 min on 4 vCPUs (Intel Xeon).", "r²SCAN single point (4 atoms, 3,920 k-points): 21 s on 16 vCPUs (Intel Xeon).", "Together these used 40 vCPU-minutes."]}}